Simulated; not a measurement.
{"formula": "CsCrCl3", "space_group": "C2/c", "property": "lattice thermal conductivity", "of": {"temperature_K": 300}, "method": {"name": "the phonons' Boltzmann equation with three-phonon, four-phonon and isotope scattering but none by spins, and wave-like tunnelling between branches, on forces from r²SCAN+U+rVV10", "program": "The DFT code, phono3py 4.13 and FourPhonon 1.3, with our own scripts for the force constants", "known_error": "In our test of r²SCAN near 300 K on 7 crystals with such strongly damped phonons, it was typically a factor of 1.4 from the measured value, and mostly too low. None of those was a metal or a magnet, or held hydrogen."}, "notes": ["The crystal is taken as perfectly ordered, and any mixing of its elements on one kind of site, as in a solid solution, would usually lower the conductivity, and greatly if their masses differ widely.", "The conductivity is a mean over directions, for the perfect lattice as it is at 0 K, whether or not that survives to this temperature.", "The force constants were fitted to the forces in 70 randomly displaced supercells, with Born charges found by perturbation theory with PBEsol+U, on the crystal as relaxed in that, with a U of 2.8 eV on Cr.", "The forces are those of the antiferromagnetic state that was calculated, at 0 K. Heat that the spins carry is left out, and so is their scattering of phonons. That scattering would lower the lattice's part, above all where the spins are disordered. In our test at 300 K, MnF₂, MnO and MnTe, and NiO and Fe₂O₃ with a U, came out at 0.7 to 1.4 times their measured conductivities, but Cr₂O₃ at 3.4 times.", "The strongest bonds set the cubic forces' share, which says little of a loosely held atom.", "The carriers' medians are weighted by the heat that each mode carries, and that of the free path needn't be the product of the other two. These medians follow whichever modes still carry the heat, so more scattering can raise them.", "Branches are counted from the lowest at each wavevector.", "The phonons' mesh has 990 wavevectors, and a listed mode's share of the heat is that of all its equivalent wavevectors together. The modes nearest Γ also stand for the longer waves that the mesh misses, so their shares, and those of the lowest frequencies, depend on the mesh. The four-phonon rates are sampled at random, so the lifetime and share of a mode that is scattered mostly that way can be far off.", "Tunnelling between branches is in the conductivity, and is left out of the shares of the heat and of the medians.", "An element's sites are numbered in the order in which the structure lists them.", "The heat capacity and the diffusivity too are the vibrations' alone.", "Wavevectors q are in the reciprocal axes of the conventional cell. After ≡ comes the shortest equivalent one.", "The remaining notes are on the crystal's structure and ground state.", "In our tests on five chlorides and bromides, the gap in r²SCAN with a U was up to 1.5 eV too narrow.", "r²SCAN+U+rVV10 can choose the wrong magnetic order, or give one to a crystal that really has none.", "With a U, an order of the d orbitals can distort a crystal far more than it really does."], "caution": "Some of these results are doubtful; see the notes after them.", "values": {"conductivity_W_per_m_K": 0.8, "conductivity_by_axis_W_per_m_K": {"a": 0.66, "b": 0.6, "c": 1.2}, "isotopically_pure_conductivity_W_per_m_K": 0.81, "conductivity_in_100_nm_grains_W_per_m_K": 0.71, "conductivity_by_axis_within_one_100_nm_grain_W_per_m_K": {"a": 0.55, "b": 0.51, "c": 1.1}, "frequency_below_which_heat_is_carried_in_100_nm_grains_cm-1": {"50%": 40, "90%": 128}, "percent_of_heat_by_the_lowest_three_branches_in_100_nm_grains": 53, "lattice_thermal_diffusivity_mm2_per_s": 0.56, "isochoric_heat_capacity_MJ_per_m3_K": 1.44, "heat_carriers": {"median_free_path_nm": 6.7, "median_speed_km_per_s": 1.8, "median_lifetime_ps": 3.5, "percent_of_heat_capacity_that_carries_half_the_heat": 1.9}, "frequency_below_which_heat_is_carried_cm-1": {"50%": 35, "90%": 118}, "percent_of_heat_by_frequency_cm-1": {"0 to 25": 35, "25 to 50": 27, "50 to 75": 17, "75 to 100": 5, "100 to 125": 7, "125 to 150": 3, "150 to 175": 1, "175 to 200": 0, "200 to 225": 0, "225 to 250": 0, "over 250": 5}, "percent_of_heat_by_branch": {"1": 19, "2": 20, "3": 20, "4": 5, "5": 7, "6": 3, "7 to 30": 28}, "modes_that_carry_the_most_heat": [{"branch": 3, "at": "q = (1/9, 0, 0)", "equivalent_wavevectors": 2, "frequency_cm-1": 16, "speed_km_per_s": 3.1, "lifetime_ps": 34, "percent_of_heat": 2.8}, {"branch": 3, "at": "q = (0, 1/5, 0)", "equivalent_wavevectors": 2, "frequency_cm-1": 18, "speed_km_per_s": 3.2, "lifetime_ps": 25, "percent_of_heat": 2.4}, {"branch": 3, "at": "q = (1/9, 1/5, 0)", "equivalent_wavevectors": 4, "frequency_cm-1": 24, "speed_km_per_s": 3.1, "lifetime_ps": 10, "percent_of_heat": 1.5}, {"branch": 3, "at": "q = (0, 1/5, 1/11)", "equivalent_wavevectors": 4, "frequency_cm-1": 20, "speed_km_per_s": 2.7, "lifetime_ps": 14, "percent_of_heat": 1.5}, {"branch": 2, "at": "q = (1/9, 0, 0)", "equivalent_wavevectors": 2, "frequency_cm-1": 9, "speed_km_per_s": 1.8, "lifetime_ps": 43, "percent_of_heat": 1.2}, {"branch": 2, "at": "q = (1/9, 1/5, 0)", "equivalent_wavevectors": 4, "frequency_cm-1": 13, "speed_km_per_s": 1.8, "lifetime_ps": 24, "percent_of_heat": 1.2}, {"branch": 2, "at": "q = (0, 1/5, 0)", "equivalent_wavevectors": 2, "frequency_cm-1": 10, "speed_km_per_s": 1.8, "lifetime_ps": 37, "percent_of_heat": 1.1}, {"branch": 3, "at": "q = (0, 0, 1/11)", "equivalent_wavevectors": 2, "frequency_cm-1": 17, "speed_km_per_s": 3.2, "lifetime_ps": 13, "percent_of_heat": 1.1}], "heat_capacity_weighted_anharmonic_linewidth_percent_of_frequency": 5.8, "cubic_forces_at_classical_thermal_displacements_percent_of_harmonic": 26, "four_phonon_percent_of_heat_carrying_phonons_scattering": 18, "tunnelling_percent_of_conductivity": 17}, "structure": {"cell": {"a": 7.249, "b": 12.278, "c": 6.157, "beta": 92.73}, "sites": [["Cs", "4e", 0, 0.3366, 0.25], ["Cr", "4a", 0, 0, 0], ["Cl", "4e", 0, 0.8464, 0.25], ["Cl", "8f", 0.2431, 0.0841, 0.218]], "relaxed_in": "r²SCAN+U+rVV10 (U = 1 eV on Cr)", "starting_structure": "a calculated one from the Materials Project"}, "ground_state": {"method": "r²SCAN+U+rVV10", "program": "dft", "energy_above_hull_meV_per_atom": 0, "magnetic_order": "antiferromagnetic"}, "notes_on_the_results": {"notes": ["The conductivity would be 22% higher without four-phonon scattering, and 2% lower in the relaxation-time approximation.", "Our own correction for the longest sound waves, which phono3py's mesh samples poorly, gives 8% of the conductivity.", "The grains' walls are taken to scatter every phonon. The conductivity in grains includes 0.14 W/(m K) of tunnelling, which was calculated again with the walls' scattering added to the modes' widths. The values by axis within one grain include tunnelling.", "Tunnelling isn't calculated again for the mean values without four-phonon scattering and with one isotope of each element, but is held at 0.14 W/(m K).", "By the fitted force constants, the lowest optical mode at Γ is 41 cm⁻¹, moving the atoms mostly along c, with 98% of its kinetic energy on Cs; and the lowest mode of the waves that double the cell, at the zone-boundary point q = (1, 0, 0) ≡ (0, 1, 0), is 22 cm⁻¹, moving the atoms mostly along c, with 48% of its kinetic energy on Cl (32% on Cl2 and 17% on Cl1), 28% on Cs and 24% on Cr. Under 40 cm⁻¹ the fit can be off by tens of cm⁻¹, and can hide a weak instability. A mode can be low because its atoms are heavy, so these shares needn't show which atom is held most loosely.", "At 300 K its phonons are strongly damped. Heat then also shifts their frequencies, which is left out, and can change the value by a third or more.", "A separate calculation of its harmonic spectrum, by frozen waves, found no imaginary mode at its own wavevectors.", "The remaining notes are on the crystal's structure and ground state.", "The crystal's relaxation began in space group C2/m with 10 atoms in the primitive cell, and didn't keep that symmetry."]}, "run_times": {"this_property": ["Drawing of randomly displaced supercells: 2 s on 4 vCPUs (AMD EPYC).", "r²SCAN+U+rVV10 single point, 74 runs (spin-polarised): from 36 s (60 atoms, 6 k-points) to 2.6 min (100 atoms, 2×2×2 k-mesh) on 16 vCPUs (AMD EPYC), summing to 91 min.", "PBEsol+U single point, 4 runs (20 atoms, spin-polarised): from 10 s (12 k-points, light settings) to 16 s (16 k-points) on 4 vCPUs (AMD EPYC), summing to 51 s.", "PBEsol+U search for the lowest filling of the orbitals, 2 runs (20 atoms, spin-polarised, light settings): 7 s (6 k-points) and 7 s (4 k-points) on 4 vCPUs (AMD EPYC).", "PBEsol+U relaxation, 2 runs (20 atoms, spin-polarised): 20 s (16 k-points, 8 steps) and 23 s (72 k-points, 2 steps) on 16 vCPUs (AMD EPYC).", "PBEsol+U single point with band energies, 3 runs (20 atoms, 72 k-points, spin-polarised): from 20 s (bands at 15 k-points) to 40 s (bands at 73 k-points) on 16 vCPUs (AMD EPYC), summing to 88 s.", "PBEsol+U DFPT permittivity and Born charges with their ground state (20 atoms, 32 k-points, further k-points of its own for the field's response, spin-polarised): 58 s on 16 vCPUs (AMD EPYC).", "phono3py and FourPhonon, phonon Boltzmann transport with three-phonon scattering and randomly sampled four-phonon processes, after a fit of force constants to given forces (10 atoms, 990 three-phonon q-points): 7.4 min on 16 vCPUs (AMD EPYC).", "Together these used 27 vCPU-hours."]}}